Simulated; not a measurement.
{"formula": "Na3NpSn2Te6", "space_group": "C2/m", "property": "Mössbauer parameters", "of": {"nucleus": "119Sn"}, "method": {"name": "r²SCAN+rVV10", "program": "dft", "known_error": "In our tests its isomer shifts missed 27 measured ones by 0.12 mm/s on average, and its splittings were typically a quarter off, and too large for tin(II)."}, "notes": ["The parameters are for atoms at rest. Velocities are for the γ ray of 23.87 keV. The splitting has the sign of eQVzz, for the excited level's tabulated quadrupole moment Q of −132 mb (Stone, IAEA, INDC(NDS)-0833, 2021).", "The hyperfine field rests on the calculated magnetic order, leaves out its orbital and dipolar parts, and isn't given as a value. At Sb in Pd₂MnSb it was 15% too large (Phys. Rev. C 13, OSTI 7362589).", "The isomer shift is against CaSnO₃ or SnO₂, from the density at the nucleus by a straight line that is fitted to the measured shifts of 27 sites. How well it ranks similar crystals hasn't been tested.", "Spin–orbit coupling is left out, which can move the gradients at and beside Np, Sn and Te. In our tests it moved some heavy elements' by next to nothing, and Bi's in Bi₂Se₃ by over half.", "The gradients are those of the magnetic state, whose order, uneven filling of the orbitals or slight distortion can give a site a gradient or an asymmetry that the structure's symmetry forbids.", "The remaining notes are on the crystal's structure and ground state.", "A partly filled 5f shell has several states in r²SCAN, and a calculation can end in one that is up to 0.1 eV per atom above the lowest, with another gap and another ranking of the magnetic orders. In our tests, r²SCAN's volumes for metals with moments on uranium, plutonium or americium ran from 6% too small to 15% too large.", "The ground state's moments on neptunium are the spins alone, without the orbital moments that spin–orbit coupling brings. The real moments on neptunium, and their order, may be quite different, and in many such metals they vanish.", "DFT can miss strong correlation in the 5f bands of neptunium, so the real states at the Fermi level may be quite different.", "r²SCAN+rVV10 can give a metal moments that are too large, or that the real one lacks, and can choose the wrong order."], "values": {"sites": {"Sn": {"isomer_shift_mm_per_s": 3.26, "quadrupole_splitting_mm_per_s": 0.07, "Vzz_1e21_V_per_m2": -0.79, "asymmetry": 0.24, "Vzz_axis": "at 53° to its shortest bond (to Te)", "contact_hyperfine_field_T": null}}}, "structure": {"cell": {"a": 7.723, "b": 13.339, "c": 7.767, "beta": 109.27}, "sites": [["Na", "2a", 0, 0, 0], ["Na", "4g", 0, 0.3281, 0], ["Np", "2d", 0, 0.5, 0.5], ["Sn", "4h", 0, 0.1654, 0.5], ["Te", "4i", 0.2521, 0, 0.7357], ["Te", "8j", 0.2411, 0.3363, 0.734]], "relaxed_in": "r²SCAN+rVV10", "starting_structure": "a calculated one from the Alexandria database"}, "ground_state": {"method": "r²SCAN+rVV10", "program": "dft", "energy_above_hull_meV_per_atom": 22, "magnetic_order": "antiferromagnetic"}, "notes_on_the_results": {"notes": ["At Sn the calculation gives a contact hyperfine field of size 5.5 T.", "By Löwdin's projections, Sn's valence shell holds 1.80 s and 1.95 p electrons, of which the p orbital along the axis of Vzz holds 0.66 electrons, and the two across it 0.64 each on average. These counts move charge from anions to cations, so they compare only between sites with like neighbours, and to about 0.03 electron. In our tests an imbalance of under 0.2 electron followed the gradient poorly. In a few test crystals an s electron was worth about +3.6 mm/s of shift, and a p electron −0.4."]}, "run_times": {"this_property": ["r²SCAN+rVV10 single point with electric field gradients, 2 runs (24 atoms, spin-polarised): 3.5 min (147 k-points) and 8.7 min (320 k-points) on 16 vCPUs (Intel Xeon).", "r²SCAN+rVV10 single point (24 atoms, 147 k-points, spin-polarised): 4.3 min on 16 vCPUs (Intel Xeon).", "Together these used 4.4 vCPU-hours."]}}